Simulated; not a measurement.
{"material": "amorphous In₄₅Ga₂₈Ge₂₇ oxide", "nominal_atomic_percent": {"Ga": 10.63, "Ge": 10.25, "In": 17.08, "O": 62.05}, "how_its_cells_were_made": "The learned potential PET-MAD-S 1.6 cooled 6 melts of about 101 atoms (starting temperature 3500 to 3900 K) at 77 to 85 K/ps, with its pressure corrected to DFT's, to 45% of their starting temperature, and then to 300 K in a few ps. VASP, in r²SCAN+rVV10 without spin, then relaxed each glass's atoms and volume at 0 K. Springs kept the hot anions from pairing. So fast a quench leaves more disorder than a real glass has, and the composition may really crystallise or unmix.", "cell": "Number 1 of 6. One cell's values scatter about the glass's.", "atoms_in_the_cell": {"Ga": 11, "Ge": 10, "In": 17, "O": 62}, "structure": {"method": "A learned potential's quench, last relaxed in r²SCAN+rVV10 by our DFT code.", "cubic_cell_side_angstrom": 10.956, "positions_angstrom": {"Ga": [[1.76, 2.79, 10.02], [10.55, 1.33, 0.1], [4.21, 9.65, 5.02], [10.22, 7.31, 7.55], [10.4, 1.58, 5.25], [1.02, 6.33, 1.36], [2.58, 8.77, 2.47], [6.7, 3.82, 8.87], [2.24, 8.43, 8.31], [4.55, 1.26, 4.32], [8.56, 8.37, 4.65]], "Ge": [[5.81, 7.14, 4.81], [3.19, 0.6, 7.56], [6.82, 6.78, 7.84], [4.53, 1.6, 9.89], [7.54, 2.19, 0.66], [2.18, 10.9, 10.84], [8.84, 10.01, 7.05], [1.23, 4.12, 3.45], [6.45, 5.23, 0.73], [8.92, 0.31, 2.85]], "In": [[8.8, 7.98, 1.77], [1.27, 0.89, 2.81], [4.44, 3.43, 6.73], [2.88, 6.49, 5.4], [10.59, 8.84, 10.24], [7.1, 2.77, 3.86], [4.53, 8.29, 10.45], [5.53, 10.8, 1.68], [9.41, 1.8, 8.29], [3.54, 5.41, 9.46], [7.43, 9.77, 9.65], [9.04, 5.09, 2.85], [3.87, 6.12, 2.03], [0.97, 9.52, 5.66], [9.0, 4.68, 6.51], [3.93, 2.82, 1.76], [1.27, 4.11, 7.03]], "O": [[0.4, 10.75, 10.33], [4.03, 0.27, 5.93], [7.57, 0.62, 1.77], [2.7, 2.25, 6.96], [7.94, 0.19, 8.19], [5.16, 10.51, 3.7], [8.53, 6.32, 7.95], [2.57, 9.37, 4.22], [5.22, 6.2, 10.89], [2.69, 4.3, 2.52], [9.0, 9.58, 3.22], [6.79, 6.42, 6.07], [10.06, 0.34, 6.78], [3.66, 7.36, 8.79], [9.24, 8.91, 8.42], [10.28, 0.81, 1.89], [1.82, 10.19, 1.59], [5.55, 1.88, 2.69], [0.59, 7.72, 8.82], [8.08, 3.24, 2.01], [7.85, 6.09, 1.35], [1.56, 4.87, 4.98], [10.46, 2.93, 6.54], [2.06, 10.19, 7.43], [0.35, 0.14, 4.51], [4.67, 8.1, 5.79], [6.08, 1.51, 10.87], [8.71, 1.34, 4.29], [0.35, 2.65, 3.78], [4.54, 6.1, 4.13], [6.36, 8.17, 8.74], [3.32, 5.1, 6.97], [1.84, 4.32, 9.04], [8.77, 1.61, 10.52], [9.39, 7.02, 3.58], [3.72, 3.16, 10.66], [2.52, 6.02, 0.35], [8.28, 4.31, 4.61], [10.76, 5.66, 6.9], [4.65, 0.32, 8.59], [4.15, 8.25, 1.67], [7.67, 9.43, 5.9], [7.12, 3.92, 10.66], [1.82, 7.8, 6.51], [6.88, 7.89, 3.71], [8.78, 9.29, 0.2], [10.65, 7.43, 0.83], [5.41, 4.56, 1.97], [10.92, 2.45, 9.56], [1.96, 7.06, 2.84], [5.51, 2.61, 5.23], [3.85, 0.6, 0.47], [5.18, 2.84, 8.6], [2.67, 9.36, 10.06], [0.1, 4.92, 2.28], [5.86, 5.37, 8.36], [8.05, 3.32, 7.79], [10.06, 8.52, 6.01], [1.43, 1.81, 0.71], [5.99, 9.56, 0.13], [2.53, 1.19, 9.37], [3.04, 1.73, 3.38]]}}, "density": {"method": "The volume that VASP's r²SCAN+rVV10 gave after the learned potential's quench.", "known_error": "It was 4% from the measured density (root mean square) in 45 oxide glasses and dense films.", "g_per_cm3": 5.6}, "thermal_conductivity": {"method": "Calculated by the harmonic theory of Allen and Feldman, in r²SCAN+rVV10 without spin, by our plane-wave PAW DFT code. That relaxed the cell's atoms again at its volume, to 0.003 eV/Å, and found its force constants by perturbation theory, at 500 eV and Γ. They were interpolated to 4×4×4 wavevectors, with the long-ranged forces of the Born charges. A mode's diffusivity sums its couplings to the others by the heat flux, and we gave that sum's delta function a Gaussian's standard deviation of 1.1 meV, which is four spacings of the lower half of the modes. The modes have Bose–Einstein statistics, and the structure is frozen at every temperature. Anharmonicity, the long free paths of sound waves, any electrons' heat and a film's interfaces are left out.", "known_error": "It usually reads low, and it failed its check on films. For about 55 bulk oxide glasses at room temperature, it gave a median 0.8 of the measured value, and 0.65 to 1.1 for eight in ten. About a quarter of those were measured as diffusivities, which we multiplied by our own heat capacities. For 19 oxide and nitride films the median was 0.8 too, but that range was 0.5 to 1.6, and it predicted the changes between one laboratory's films no better than assuming none. In–Zn and In–Ga–Zn oxides read 0.45 to 0.75, and no oxide of Hf or Zr could be checked. Other temperatures are nearly unchecked, and the cold values can be much lower still, as Si₃N₄'s was at 100 K.", "at_300_k_w_per_m_k": 0.693, "along_x_y_and_z_at_300_k_w_per_m_k": [0.683, 0.672, 0.725], "by_temperature_w_per_m_k": {"100 K": 0.404, "150 K": 0.522, "200 K": 0.601, "250 K": 0.655, "300 K": 0.693, "400 K": 0.741, "500 K": 0.768, "600 K": 0.783}}, "dielectric_response": {"method": "Perturbation theory in r²SCAN+rVV10 by our DFT code, on a shifted 2×2×2 mesh, with the ions' part from the harmonic modes at Γ. One soft mode can dominate that part in a cell.", "known_error": "These weren't themselves checked against measurements. In 356 oxide cells both constants were a median 2% above those of a method in VASP, whose static constant erred by about 25% against measured oxides. That one was 1.6 to 1.8 times too high for five of nine films with much La or Zr, and only 0.4 to 0.6 of the four highest measured constants, those of Nb₂O₅, SrTa₂O₆, LaLuO₃ and a bismuth borate.", "electronic_dielectric_constant": 3.71, "static_dielectric_constant": 12.1, "mean_born_charges_e": {"Ga": 2.91, "Ge": 3.53, "In": 3.27, "O": -1.98}}, "run_times": ["r²SCAN+rVV10 relaxation, perturbation theory with a field and Allen–Feldman sums in our DFT code (100 atoms): 720 s on 16 vCPUs (AMD EPYC)."]}